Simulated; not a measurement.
{"formula": "PrPt", "space_group": "Pnma", "property": "relaxed structure and ground state", "method": {"name": "PBE", "program": "our DFT code", "in_general": "The crystal is relaxed with density functional theory in our DFT code, a plane-wave PAW code, using PBE, a GGA functional, with spin. DFT starts from a learned potential's guess (PET-MAD or PET-OMat) where that lies near the starting structure, and from the starting structure too where the guess goes far. A few collinear magnetic orders are tried wherever a moment survives, and the relaxation keeps the starting symmetry unless such an order lowers it. All this is at 0 K, for perfectly ordered crystals, without zero-point energy, spin–orbit coupling, a Hubbard U or long-range dispersion forces.", "caveats": ["Holding 4f in the core can leave false steps in formation energy against La and Lu, which keep it in the valence. We haven't measured them in PBE. A frozen 4f shell overstates the lanthanides' contraction. In our r²SCAN tests against measured cells, insulators' volumes were typically 2% too large with Pr or Nd and 1 to 2% too small with Dy to Tm, against 0.5% too large with Y, La or Lu.", "Our PAW files hold the 4f electrons of Pr in the core, as those of a trivalent ion, so its 4f moments and levels are left out unless a method treats that shell by name."]}, "notes": ["Pr is calculated as trivalent, with its 4f electrons held in the core, so their moment and levels are left out. Its PAW file is pslibrary's, regenerated by Quantum ESPRESSO 7.5's atomic code with an added f projector that was set by agreement with VASP.", "Holding 4f in the core can leave false steps in formation energy against La and Lu, which keep it in the valence. We haven't measured them in PBE. A frozen 4f shell overstates the lanthanides' contraction. In our r²SCAN tests against measured cells, insulators' volumes were typically 2% too large with Pr or Nd and 1 to 2% too small with Dy to Tm, against 0.5% too large with Y, La or Lu."], "structure": {"cell": {"a": 7.45, "b": 4.633, "c": 5.788}, "sites": [["Pr", "4c", 0.1825, 0.25, 0.1388], ["Pt", "4c", 0.0439, 0.25, 0.6516]], "relaxed_in": "PBE", "starting_structure": "a calculated one from the Materials Project", "before_relaxation": {"space_group": "Pnma", "cell": {"a": 7.418, "b": 4.619, "c": 5.744}, "sites": [["Pr", "4c", 0.1831, 0.25, 0.1381], ["Pt", "4c", 0.0444, 0.25, 0.6525]]}}, "values": {"volume_Å3_per_atom": 24.97, "density_g_per_cm3": 11.17, "formation_energy_eV_per_atom": -1.095, "band_gap_eV": 0.0, "magnetic_order_without_4f_moments": "none"}, "notes_on_the_results": {"notes": ["Relaxed PrPt: space group Pnma, 8 atoms in the primitive cell, 24.97 Å³ per atom, 11.17 g/cm³", "Neighbours: Pr has 7 Pt at 3.00 to 3.17 Å and 8 Pr (4 at 3.84, 2 at 3.92 and 2 at 3.94 Å). Pt has 2 Pt at 2.98 Å and 7 Pr at 3.00 to 3.17 Å.", "Formation energy: −1.095 eV per atom, from double hcp Pr (space group P6_3/mmc) and fcc Pt (space group Fm-3m).", "Magnetism: no moments. No lower state came from starting with parallel spins. Pr's 4f moment is left out, since its 4f electrons are held in the core.", "Band gap (PBE): none, so it is a metal. The density of states at the Fermi level, averaged over about 0.1 eV, is 0.57 per eV per atom."]}, "run_times": {"this_calculation": ["Our DFT code, PBE single point, 5 runs (8 atoms): from 4 s (160 k-points, light settings) to 13 s (160 k-points, spin-polarised, light settings) on 4 vCPUs (AMD EPYC), summing to 39 s.", "Our DFT code, PBE relaxation (8 atoms, 200 k-points, 5 steps): 26 s on 4 vCPUs (AMD EPYC).", "Our DFT code, PBE relaxation (8 atoms, 480 k-points, 5 steps): 16 s on 16 vCPUs (AMD EPYC).", "Our DFT code, PBE single point with band energies (8 atoms, 240 k-points, bands at 180 k-points): 18 s on 4 vCPUs (AMD EPYC).", "Together these used 9.8 vCPU-minutes."]}}